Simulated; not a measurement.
{"formula": "MgV2O6", "space_group": "C2/m", "property": "point defect", "of": {"defect": "F on O's site", "site": ["O", "4i", 0.3488, 0, 0.8853]}, "method": {"name": "HSE06 supercell at one k-point, with the atoms held where r²SCAN left them after a search in PBEsol, and corrected for its size", "program": "VASP 6.6.1, with our DFT code for the band gap and the permittivities, and pydefect 0.10.1 for the correction", "known_error": "Twenty donors' levels were 0.13 eV from measured ones on average, but the eight deeper than 0.1 eV were 0.3 off and the worst 1.2."}, "notes": ["Charges from +1 to −1 were calculated, in a supercell of 72 atoms whose images lie 9.7 Å apart. There, at one mean-value k-point, away from Γ, VASP relaxed nine defect structures with PBEsol, and then, with r²SCAN, the best at each charge that the defect held. A relaxation stops, often at its first step in the second functional, once it is predicted to gain under 4 meV more in the first or 8 meV in the second, and that gain is counted. One that runs out of steps may have up to 50 meV left. The size correction (after Kumagai and Oba) uses a static permittivity of 8.1 to 19.4 by axis. Of three sites it is on the one that is lowest at a charge of +1, by 0.08 and 0.51 eV in PBEsol. Its other charges were started only there, and on another site its levels may differ.", "Only the nearest neighbours are listed, so longer bonds may be left out.", "In such a compound of V, HSE06's gap may be too wide as well as too narrow, and the levels' depths err with it.", "The remaining notes are on the crystal's structure and ground state.", "A real form can lie above another if it is made at high pressure or temperature. DFT can also misrank two forms, as r²SCAN puts rutile above anatase, and hcp Co above bcc.", "In our tests on thirteen oxides of pentavalent V, the gap in r²SCAN was from 13% narrower than the measured one to 30% wider, and more often wider."], "caution": "The crystal's structure or ground state is in some doubt; see the notes after the results.", "values": {"host_band_gap_eV": 4.16, "stable_charges": [1, 0], "transition_levels": [{"charges": "+1/0", "above_valence_band_eV": 2.28, "below_conduction_band_eV": 1.88}]}, "structure": {"cell": {"a": 9.327, "b": 3.439, "c": 6.784, "beta": 111.58}, "sites": [["Mg", "2a", 0, 0, 0], ["V", "4i", 0.1952, 0, 0.6596], ["O", "4i", 0.0416, 0, 0.7267], ["O", "4i", 0.3085, 0, 0.4364], ["O", "4i", 0.3488, 0, 0.8853]], "relaxed_in": "r²SCAN", "starting_structure": "a measured one from the Crystallography Open Database"}, "ground_state": {"method": "r²SCAN", "program": "our DFT code", "energy_above_hull_meV_per_atom": 13, "magnetic_order": "none"}, "notes_on_the_results": {"notes": ["VASP then ran HSE06 on three of the defect's structures and on the perfect cell, with the atoms held. Those are the states that were stable in r²SCAN or might become so, and the hybrid hasn't tested any other charge. The valence-band top is the perfect cell's highest level, moved by r²SCAN's step from its k-point to the true top, and the gap of 4.2 eV is HSE06's by our DFT code.", "As the Fermi level rises through the gap, the defect's charge goes from +1 to 0. (+1/0) lies 2.28 eV above the valence-band top and 1.88 eV below the conduction-band bottom. No negative state was found to be stable in the gap.", "Counting from the valence-band top, the study from r²SCAN's energies, in the same gap, has (+1/0) at 2.64 eV.", "At a charge of +1, it has 2 Mg at 2.07 to 2.13 Å and 1 V at 2.11 Å, where O had 1 V at 1.67 Å and 2 Mg at 2.18 Å. At a charge of 0, with one unpaired electron and 80% of the atoms' spin on one V, it has 1 V at 2.05 Å and 2 Mg at 2.09 to 2.13 Å, where O had 1 V at 1.67 Å and 2 Mg at 2.18 Å.", "The remaining notes are on the crystal's structure and ground state.", "The crystal lies 13 meV per atom above another structure of this formula, one built by analogy with a form of NiV₂O₆, in space group C2/c."]}, "run_times": {"this_property": ["Our DFT code, r²SCAN single point (9 atoms, 108 k-points): 7 s on 4 vCPUs (AMD EPYC).", "Our DFT code, HSE06 single point with band energies (9 atoms, 108 k-points, bands at 6 k-points): 45 s on 16 vCPUs (AMD EPYC).", "Our DFT code, r²SCAN single point with band energies (9 atoms, 240 k-points, bands at 4 k-points): 8 s on 4 vCPUs (AMD EPYC).", "Our DFT code, r²SCAN DFPT Γ-point phonons, permittivity and Born charges with their ground state (9 atoms, 108 k-points, 108-point k-mesh for the density and further k-points of its own for the field's response): 13 s on 16 vCPUs (AMD EPYC).", "pydefect, finite-size charge corrections, 12 runs: 2 to 3 s each on 4 vCPUs, summing to 26 s.", "Its runs, timed or not, include those on the perfect crystal, and the semilocal search for the defect's structures."]}}